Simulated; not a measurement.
{"formula": "Ti2GeSi3", "space_group": "C222_1", "property": "dilute substitutional solute", "of": {"solute": "S"}, "method": {"name": "r²SCAN supercell, relaxed in a fixed cell and corrected for its strain", "program": "dft", "known_error": "In pure non-magnetic metals, plain r²SCAN missed 22 measured heats of solution by 0.13 eV on average and up to 0.5, 32 changes of volume by 0.6 Å³ and up to 3.8, with transition metals' the worst, and 18 bindings with a vacancy by 0.07 eV and up to 0.2, and all three heats at saturation were 0.3 to 0.7 eV too high; no compound was checked."}, "notes": ["One atom of S took the place of one of Ge or Si or Ti in a supercell of 48 atoms that repeats every 9.6 Å, and the atoms were relaxed in the fixed cell. Each of five unlike sites was calculated.", "No site between the atoms was calculated. Each relaxation kept its starting symmetry, so a lower form with less would have been missed. Zero-point motion and the entropy of vibrations are left out.", "An element's sites are numbered in the order in which the structure lists them."], "structure": {"cell": {"a": 4.843, "b": 8.335, "c": 8.581}, "sites": [["Ti", "4a", 0.2472, 0, 0], ["Ti", "4b", 0, 0.751, 0.25], ["Ge", "4b", 0, 0.4146, 0.25], ["Si", "4b", 0, 0.0873, 0.25], ["Si", "8c", 0.244, 0.1638, 0.4968]], "relaxed_in": "r²SCAN", "starting_structure": "an ordered model of a disordered alloy, made by putting other elements into a structure from the Materials Project or the Crystallography Open Database and relaxing it with the learned potential PET-OMat"}, "values": {"replaces": "Ge", "heat_of_solution_from_its_element_eV": -0.49, "chemical_potential_of_the_replaced_atom_for_that_heat_from_its_element_eV": 0.0, "heat_of_solution_at_saturation_eV": 1.26, "change_of_volume_Å3_per_solute_atom": -3.0}, "ground_state": {"method": "r²SCAN", "program": "dft", "energy_above_hull_meV_per_atom": 65, "magnetic_order": "none"}, "notes_on_the_results": {"notes": ["Its heat of solution on Ge is −0.49 eV, counted from orthorhombic S₈ (space group Fddd), so dissolving it gives off heat. That is for the growth of the host that favours the solute most, with a chemical potential, counted from the element at 0 K, of 0.00 eV for Ge, in equilibrium with solid TiSi₂ from the Materials Project and solid TiSi from the Materials Project. It would be −0.37 eV on Si1, −0.36 eV on Si2, 2.66 eV on Ti1 and 2.98 eV on Ti2, in the growth that favours each. At saturation the heat on Ge is 1.26 eV, with chemical potentials, counted from the elements at 0 K, of −1.76 eV for S and 0.00 eV for Ge, in equilibrium with elemental Ge, solid TiSi₂ from the Materials Project and solid TiS from the Materials Project. The higher that is, the less dissolves. The host lies 65 meV per atom above its competing phases, which set the chemical potentials. Its own atoms' are on average that much higher, and one element's may be several times that, which would shift the heats.", "Relaxing moves the nearest atoms: 5 Ti by 0.09 Å inwards on average; 5 Si by 0.07 Å outwards on average. By the cell's stress and the host's bulk modulus, each atom of S would shrink the crystal by 3.0 Å³, or 20% of a mean atom's volume. No moment was put on the solute."]}, "run_times": {"this_property": ["Choice of a supercell: 3 s on 16 vCPUs (AMD EPYC).", "r²SCAN single point, 13 runs: from 13 s (12 atoms, 864 k-points) to 2.9 min (48 atoms, 6×6×6 k-mesh) on 16 vCPUs (AMD EPYC), summing to 18 min.", "r²SCAN relaxation in a fixed cell, 10 runs (48 atoms, 3×3×3 k-mesh): from 29 s (4 steps) to 64 s (9 steps) on 16 vCPUs (AMD EPYC), summing to 7.0 min.", "Together these used 6.6 vCPU-hours.", "Its runs, timed or not, include those on the perfect crystal, but not any shared ones behind its elements' energies and its competing phases."]}}